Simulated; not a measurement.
{"formula": "Mg2CdZn2Se5", "space_group": "Imm2", "property": "spin–orbit splittings at the band edges", "method": {"name": "r²SCAN with spin–orbit coupling", "program": "dft", "known_error": "In our tests on 11 semiconductors with no atom heavier than tellurium, r²SCAN's split-off energies were typically 5% under the measured ones (in Carrier and Wei, arXiv:cond-mat/0403409), while its gaps are usually too narrow, and its spin splittings have had only one test against measurement (Sakano et al., arXiv:1205.3005)."}, "notes": ["The bands, and so the gap, were made self-consistent with spin–orbit coupling, with no atom moved.", "The remaining notes are on the crystal's structure and ground state.", "The gap in r²SCAN+rVV10 is typically 20 to 30% too narrow, by our tests."], "structure": {"cell": {"a": 4.117, "b": 20.597, "c": 5.889}, "sites": [["Mg", "4d", 0, 0.2003, 0], ["Cd", "2a", 0, 0, 0.0048], ["Zn", "4d", 0, 0.4004, 0.0012], ["Se", "2b", 0, 0.5, 0.2264], ["Se", "4d", 0, 0.1029, 0.2706], ["Se", "4d", 0, 0.3035, 0.2442]], "relaxed_in": "r²SCAN+rVV10", "starting_structure": "a calculated one, made by putting other elements into a structure from the Materials Project or the Crystallography Open Database and relaxing it with the learned potential PET-OMat"}, "values": {"r²SCAN_gap_without_the_coupling_eV": 2.0, "r²SCAN_gap_with_the_coupling_eV": 1.95, "valence_top_at": "Γ", "conduction_bottom_at": "Γ", "valence_spin_splitting_meV": 0, "valence_spin_splitting_coefficient_α_eV_Å": 0.09, "conduction_spin_splitting_meV": 0, "conduction_spin_splitting_coefficient_α_eV_Å": "under 0.05"}, "ground_state": {"method": "r²SCAN+rVV10", "program": "dft", "energy_above_hull_meV_per_atom": 21, "magnetic_order": "none"}, "notes_on_the_results": {"notes": ["Without the coupling, neither edge is a threefold level that lies clear of the other bands, so no split-off energy is given.", "Spins at the valence edge: the band's two branches lie within 1 meV of each other. Near Γ they part by 2αk, with a linear coefficient α of 0.09 eV Å along [1 0 0] and next to nothing across it. The spins keep mostly to one axis, along [0 1 0]. Their component along it makes up 95% of their squared length, with each direction of k weighted by its splitting squared.", "Spins at the conduction edge: the band's two branches lie within 1 meV of each other. Near Γ they have no splitting that is linear in k, or one with a coefficient under 0.05 eV Å."]}, "run_times": {"this_property": ["r²SCAN single point, 2 runs (10 atoms): 14 s (40 k-points) and 20 s (160 k-points) on 4 vCPUs (Intel Xeon).", "r²SCAN single point with band energies, 2 runs (10 atoms, 40 k-points): 8 s (bands at 8 k-points) and 23 s (bands at 60 k-points) on 4 vCPUs (AMD EPYC 9R45).", "r²SCAN+SOC single point with band energies (10 atoms, 40 k-points, with a search for the band edges): 4.1 min on 16 vCPUs (AMD EPYC).", "Together these used 70 vCPU-minutes."]}}